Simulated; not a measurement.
{"formula": "CaAg2SiTe4", "space_group": "I-42m", "property": "relaxed structure and formation energy", "method": {"name": "r²SCAN+rVV10", "program": "dft", "known_error": "On compounds with a large volume per atom in our tests, it missed measured formation enthalpies by 0.06 eV per atom and volumes by 1.7% on average. Its competing phases and elements may have used any of our builds. Put on one zero, their energies agreed within 0.13 meV per atom in nine of ten, but about one magnetic run in fifty ended in another state."}, "notes": ["A learned potential took the relaxation's first steps, and DFT finished it. No distortion of lower symmetry was looked for, except any that an order of spins or orbitals brings, so the crystal may be unstable against one.", "The values with spin–orbit coupling rest on a further run, with no atom moved. All the others leave it out.", "The hull is built from a list of measured and predicted phases of these elements, in the same method. Most of those were relaxed by a learned potential and then loosely by DFT, which in a few left the potential's cell as it was.", "In our tests the cohesive energies of 22 transition metals missed by 0.4 eV per atom on average, and a compound carries its elements' errors in proportion.", "The formation energy is relative to fcc Ag, fcc Ca, diamond Si and trigonal Te.", "Our list of phases has no other structure of this formula, so none was compared.", "r²SCAN+rVV10 puts Cu's and Ag's filled d levels too high, so such a compound's gap is typically 0.6 to 1.1 eV too narrow, and can close."], "values": {"formation_energy_eV_per_atom": -0.462, "energy_above_hull_meV_per_atom": 83, "cohesive_energy_eV_per_atom": 3.39, "band_gap_eV": 1.46, "gap_is_direct": false, "least_direct_gap_eV": 1.62, "density_g_per_cm3": 5.1, "volume_Å3_per_atom": 32.31, "magnetic_order": "none", "formation_energy_with_spin_orbit_eV_per_atom": -0.454, "band_gap_with_spin_orbit_eV": 1.44, "least_direct_gap_with_spin_orbit_eV": 1.47, "dimensions_of_bonding": 3, "is_polar": false, "nearest_neighbours_Å": {"Si–Te": 2.51, "Ag–Te": 2.78, "Ca–Te": 3.11}, "neighbours": {"Ag": "4 Te at 2.78 Å [AgTe₄ tetrahedron, angles 104 to 122°]", "Ca": "4 Te at 3.11 Å [CaTe₄ tetrahedron, angles 103 to 124°]", "Si": "4 Te at 2.51 Å [SiTe₄ tetrahedron]", "Te": "1 Si at 2.51 Å, 2 Ag at 2.78 Å and 1 Ca at 3.11 Å"}, "lowest_mixture_of_other_formulas": [{"formula": "Ag8SiTe6", "space_group": "Pmn2_1", "share_of_atoms": 0.469, "formation_energy_eV_per_atom": -0.085, "structure_is_from": "Alexandria"}, {"formula": "SiTe2", "space_group": "P2_1/c", "share_of_atoms": 0.281, "formation_energy_eV_per_atom": -0.082, "structure_is_by_analogy": true}, {"formula": "CaTe", "space_group": "Fm-3m", "share_of_atoms": 0.25, "formation_energy_eV_per_atom": -1.927, "structure_is_from": "the Materials Project"}], "energy_above_that_mixture_meV_per_atom": 83}, "structure": {"cell": {"a": 6.788, "c": 11.22}, "sites": [["Ag", "4d", 0, 0.5, 0.25], ["Ca", "2a", 0, 0, 0], ["Si", "2b", 0, 0, 0.5], ["Te", "8i", 0.2137, 0.2137, 0.3707]], "relaxed_in": "r²SCAN+rVV10", "before_relaxation": {"source": "a calculated one from the Alexandria database", "space_group": "I-42m", "cell": {"a": 6.782, "c": 11.725}, "sites": [["Ag", "4d", 0, 0.5, 0.25], ["Ca", "2a", 0, 0, 0], ["Si", "2b", 0, 0, 0.5], ["Te", "8i", 0.2143, 0.2143, 0.3719]]}}, "notes_on_the_results": {"notes": ["Through its 4 Te, Ag shares corners with 4 Ag (Ag–Te–Ag 120°), 4 Ca and 4 Si. Through its 4 Te, Ca shares corners with 8 Ag and 4 Si. Through its 4 Te, Si shares corners with 8 Ag and 4 Ca.", "No moments survive from a start with parallel spins.", "The band gap is indirect, from the zone-boundary point k = (0.5, 0.5, 0) to the zone-boundary point k = (0, 0, 1). The least direct gap lies at Γ. Here k is in the reciprocal axes of the conventional cell."]}, "run_times": {"relaxation_and_ground_state": ["The learned potential PET-MAD, first guess at the structure, which DFT may not use (8 atoms): 9 s on 4 vCPUs (Intel Xeon).", "r²SCAN+rVV10 single point, 3 runs (8 atoms): from 8 s (3×3×3 k-mesh) to 18 s (32 k-points, spin-polarised) on 4 vCPUs (AMD EPYC), summing to 41 s.", "r²SCAN+rVV10 relaxation (8 atoms, 32 k-points, 6 steps): 20 s on 4 vCPUs (AMD EPYC).", "r²SCAN+rVV10 single point with band energies, 3 runs (8 atoms, 32 k-points): from 13 s (bands at 12 k-points) to 22 s (bands at 42 k-points) on 4 vCPUs (AMD EPYC), summing to 50 s.", "r²SCAN+rVV10+SOC single point with band energies (8 atoms, 3×3×3 k-mesh, bands at 8 k-points): 11 s on 16 vCPUs (AMD EPYC).", "Together these used 11 vCPU-minutes."]}}